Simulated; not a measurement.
{"formula": "C7H6ClNO5", "space_group": "P-1", "property": "effective masses", "method": {"name": "r²SCAN+rVV10 without spin–orbit coupling or phonons, as the bare bands' conductivity masses, averaged over each edge's carriers at 300 K", "program": "The DFT code and BoltzTraP2 26.3.1"}, "notes": ["A carrier's mass is the harmonic mean over directions.", "The distance to the next band is the least at one k-point, among the states within 0.1 eV of the edge.", "A density-of-states mass gives the effective density of states at 300 K, and can lie under the conductivity mass where a band isn't parabolic.", "Values are capped at 50 mₑ. A heavier mass is only rough, and the interpolation's noise can make it far too light.", "Coordinates of k are in the reciprocal axes of the conventional cell.", "The remaining notes are on the crystal's structure and ground state.", "In a crystal of molecules, the gap in r²SCAN+rVV10 was typically 35 to 45% narrower than by G₀W₀ in our tests."], "values": {"electron_mass_mₑ": 6.9, "electron_masses_by_direction_mₑ": {"at 12° from [10−1]": 4.6, "at 17° from [111]": 8.1, "at 18° from b": 11}, "electron_density_of_states_mass_mₑ": 5.3, "effective_density_of_conduction_states_at_300_K_per_cm3": 3.1e+20, "conduction_bottom_at": "zone-boundary point k = (0.5, 0, −0.5)", "distance_to_the_next_conduction_band_eV": 0.05, "hole_mass_mₑ": 6.8, "hole_masses_by_direction_mₑ": {"at 8° from c": 3.3, "at 11° from the normal to the ac plane": 7.9, "normal to the bc plane": "over 50"}, "hole_density_of_states_mass_mₑ": 7.0, "effective_density_of_valence_states_at_300_K_per_cm3": 4.7e+20, "valence_top_at": "zone-boundary point k = (0.5, −0.5, 0)", "distance_to_the_next_valence_band_eV": 0.45}, "structure": {"cell": {"a": 7.098, "b": 7.848, "c": 8.328, "alpha": 116.76, "beta": 96.64, "gamma": 93.1}, "sites": [["C", "2i", 0.008, 0.0882, 0.3137], ["C", "2i", 0.0805, 0.4091, 0.6574], ["C", "2i", 0.0964, 0.7052, 0.4017], ["C", "2i", 0.1277, 0.8675, 0.5718], ["C", "2i", 0.1811, 0.205, 0.3775], ["C", "2i", 0.2225, 0.3626, 0.5485], ["C", "2i", 0.2559, 0.6593, 0.2928], ["H", "2i", 0.0185, 0.0343, 0.82], ["H", "2i", 0.2619, 0.9587, 0.6146], ["H", "2i", 0.3601, 0.4491, 0.5946], ["H", "2i", 0.3699, 0.3507, 0.9976], ["H", "2i", 0.3995, 0.1416, 0.9437], ["H", "2i", 0.4518, 0.7765, 0.2168], ["O", "2i", 0.2799, 0.0476, 0.0984], ["O", "2i", 0.297, 0.4959, 0.211], ["O", "2i", 0.3476, 0.812, 0.2985], ["O", "2i", 0.3899, 0.2318, 0.8936], ["O", "2i", 0.4918, 0.2363, 0.329], ["N", "2i", 0.328, 0.1606, 0.261], ["Cl", "2i", 0.1344, 0.6078, 0.8683]], "relaxed_in": "r²SCAN+rVV10", "starting_structure": "a measured one from the Crystallography Open Database"}, "ground_state": {"method": "r²SCAN+rVV10", "program": "dft", "energy_above_hull_meV_per_atom": 365, "magnetic_order": "none"}, "notes_on_the_results": {"notes": ["Holes, whose edge lies at the zone-boundary point k = (0.5, −0.5, 0): 3.29 mₑ at 8° from c, 7.93 at 11° from the normal to the ac plane and 120 normal to the bc plane, with a harmonic mean of 6.85. Their density-of-states mass, with all bands and valleys, is 7.04 mₑ. At the edge's own wavevector, the next band lies 0.60 eV lower. Among the states within 0.1 eV of the edge, that vertical distance falls to about 0.45 eV.", "The remaining notes are on the crystal's structure and ground state.", "Its volume ends 6% smaller than in the measured structure from which it began. The calculation leaves out thermal and zero-point expansion."], "on_the_method": {"known_error": "We have no test on crystals of molecules or on bands as narrow as its electrons' and holes', whose masses depend strongly on the functional, and whose real carriers often hop as small polarons."}}, "run_times": {"this_property": ["r²SCAN+rVV10 single point with band energies, 4 runs (40 atoms, 36 k-points): from 15 s (bands at 71 k-points) to 26 s (bands at 320 k-points) on 16 vCPUs (AMD EPYC), summing to 92 s.", "BoltzTraP2, band interpolation and Boltzmann transport (40 atoms, 3 bands, 334 irreducible k-points): 3 s on 4 vCPUs (Intel Xeon).", "Together these used 25 vCPU-minutes."]}}